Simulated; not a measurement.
{"formula": "Ca2MnAs2", "space_group": "Cmc2_1", "property": "Bader charges", "method": {"name": "r²SCAN, with Bader's analysis of the density", "program": "our DFT code", "known_error": "In our tests on over 100 crystals, our DFT code's and VASP's mean charges of an element differed by 0.01 e in the median, and by about 0.3 e at most, in perchlorates, where our DFT code's match a calculation with all the electrons."}, "notes": ["Sites are numbered by element in the order of the structure's list, and are given only where an element's atoms differ by 0.05 e or more.", "A Bader charge is not an oxidation state: in a salt it's usually smaller, and in an alloy it also counts how the atoms share the space.", "Our own script averages the atoms' charges, and gives any maximum of the density on a bond between two like atoms of a non-metal or metalloid to those atoms.", "The remaining notes are on the crystal's structure and ground state.", "r²SCAN can choose the wrong magnetic order, or give one to a crystal that really has none."], "caution": "The crystal's structure or ground state is in some doubt; see the notes after the results.", "values": {"mean_charges_e": {"Ca": 1.43, "Mn": 0.73, "As": -1.79}, "charges_of_unlike_sites_e": {"Ca1": 1.4, "Ca2": 1.45}, "mean_basin_volumes_Å3": {"Ca": 14.8, "Mn": 15.7, "As": 38.4}}, "structure": {"cell": {"a": 4.225, "b": 15.911, "c": 7.267}, "sites": [["Ca", "4a", 0, 0.0343, 0], ["Ca", "4a", 0, 0.2038, 0.3388], ["Mn", "4a", 0, 0.4058, 0.1506], ["As", "4a", 0, 0.1717, 0.7393], ["As", "4a", 0, 0.4387, 0.7953]], "relaxed_in": "r²SCAN", "starting_structure": "a calculated one from the Alexandria database"}, "ground_state": {"method": "r²SCAN", "program": "our DFT code", "energy_above_hull_meV_per_atom": 0, "magnetic_order": "antiferromagnetic"}, "notes_on_the_results": {"notes": ["The remaining notes are on the crystal's structure and ground state.", "Without a U, the gap in r²SCAN of a compound with moments on an open d shell can be several times too narrow."]}, "run_times": {"this_property": ["Our DFT code, r²SCAN single point with Bader charges (20 atoms, 90 k-points, spin-polarised): 90 s on 16 vCPUs (AMD EPYC)."]}}